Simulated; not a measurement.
{"title": "The binding of Mg–P pairs in Cu", "host": {"structure": "face-centred cubic", "space_group": "Fm-3m (225)", "sites_in_the_supercell": 108, "its_shortest_side_Å": 10.7}, "method": "Plane-wave PAW DFT in VASP 6.6.1, at 0 K and with no zero-point energy, in one periodic supercell of the ideal crystal. The learned potential PET-MAD proposed starts, and r²SCAN relaxed them. PBEsol and RPBE are single points on those structures, scaled to each one's own volume, and might themselves prefer others. All three share r²SCAN's corrections for a denser k-mesh and for elastic images. Relaxations were at a fixed lattice, at 420 eV on a 2×2×2 shifted mesh. The pairs' began shaken, and any symmetry that they nearly ended with was then made exact. The guests' values are from final single points at 500 eV, on a 4×4×4 shifted mesh, with Gaussian smearing of 0.2 eV extrapolated to none. The denser mesh is 6×6×6 shifted, with r²SCAN's density held, so VASP warns of its stress and forces, which aren't used. The potential relaxed 16 placings of the pair, and r²SCAN 3 of those: the nearest few, and the potential's lowest. So a lower form, or a bound one further apart, can have been missed. Sites are compared without the correction for images, with a replaced atom going to the bulk. No run with a guest had spin.", "definitions": "A binding energy is the total energy of the two lone guests' cells, less that of the pair's cell and the perfect one, so it's positive where they attract. It's corrected for each cell's elastic energy with its periodic images, by point dipoles in an anisotropic continuum, from r²SCAN's stresses and stiffness in all three methods. Each guest is on the site that r²SCAN found lowest for it alone, of those listed as tried, and may shift in a pair. Only the lowest place of each sort is given, and another, such as a second kind of void, can lie within 0.03 eV. The host lacks only the atoms that the guests replace. No further vacancy, antisite or third guest takes part, and nothing precipitates, though any of those may lie far lower. Spins are collinear, with no spin–orbit coupling. A relaxation volume is that by which the free crystal would swell, and a moment is that in the atom's own sphere. A guest's neighbours are the host's atoms up to 0.35 Å beyond its nearest. A lone guest's offset of under 0.1 Å from its site may only be left from a shaken start.", "lab_check": "Pairs of two substitutional guests narrowly missed one of our marks against measurements. For five first-neighbour pairs of In in Cu and Ag, measured by perturbed angular correlation (tabulated by Baumvol et al., Phys. Rev. B 22, 5115), r²SCAN's mean error is 0.032 eV, or 29% of their mean binding, where the mark was 30%. But its mean error in their differences is 78% of the mean difference, where the mark was 70%. The sign is right in those five, and in five of six others of In in Ag (measured by Sternik and Królas). The sixth, In–Mn, attracts in the lab, while r²SCAN finds next to no binding. No other host, and no non-metal guest, was checked.", "known_errors": "The cell's size is probably the largest error. Going from 108 to 256 atoms moved r²SCAN's binding energy of the closest pair by 0.004 eV (2%) for Al–Al in Cu and 0.005 (10%) for Cu–Cu in Al, but by 0.08 (48%) for Ti–O in Al, whose greatest fell by 0.06 (60%). So one of under about 0.1 eV may be the cell's, even where the methods agree. Relaxing at the coarser settings can leave 0.02 eV, which is 20% of a weak binding of 0.1 eV. In five cases, denser meshes moved r²SCAN's by up to 0.024 eV (at most 14% of a case's largest), and the other two methods', with the shared correction, by up to 0.04 (at most 42%). In two, a higher cutoff with harder datasets moved them by up to 0.008 eV (5%). Those tests moved a lone guest's relaxation volume by up to 1.3 Å³ (20%). A harder search with the same potential, from another seed, found no lower pair in 6 of 6 cases. All these tests were in Al or Cu, but for one of the self-consistent mesh in Mo. Halving the smearing moves a binding energy by 0.005 eV on average (5% of a weak one), and by up to 0.025. No second code has repeated these values.", "host's_volume_per_atom_Å³": {"r²SCAN": 11.39, "PBEsol": 11.31, "RPBE": 12.41}, "lone_guests_in_r²SCAN": {"Mg": {"site": "in place of Cu", "neighbours_Å": "12 Cu at 2.58", "off_its_site_Å": 0.0, "Bader_charge": 1.53, "principal_elastic_dipoles_eV": [5.0, 5.0, 5.0]}, "P": {"site": "in place of Cu", "other_sites_tried_eV_above_it": {"between the sites": 2.35}, "neighbours_Å": "12 Cu at 2.53", "off_its_site_Å": 0.0, "Bader_charge": -0.57, "relaxation_volume_Å³": 1.1, "principal_elastic_dipoles_eV": [1.2, 1.2, 1.2]}}, "pairs": [{"distance_Å": 2.67, "binding_energy_eV": {"r²SCAN": 0.055, "PBEsol": 0.032, "RPBE": 0.064}, "of_which_the_corrections_eV": {"for_images": 0.005, "to_the_densest_mesh": 0.026}, "r²SCAN": {"their_sites'_distance_Å": 2.53, "shared_neighbours": 4, "host's_largest_move_Å": 0.07, "Mg": {"neighbours_Å": "5 Cu at 2.57, 4 Cu at 2.59, 2 Cu at 2.60", "off_its_site_Å": 0.01, "Bader_charge": 1.54}, "P": {"neighbours_Å": "1 Cu at 2.41, 4 Cu at 2.48, 2 Cu at 2.53, 4 Cu at 2.63", "off_its_site_Å": 0.13, "Bader_charge": -0.69}}}, {"distance_Å": 3.58, "binding_energy_eV": {"r²SCAN": -0.009, "PBEsol": -0.007, "RPBE": 0.0}, "of_which_the_corrections_eV": {"for_images": 0.004, "to_the_densest_mesh": 0.025}, "r²SCAN": {"their_sites'_distance_Å": 3.57, "shared_neighbours": 4, "host's_largest_move_Å": 0.07, "Mg": {"neighbours_Å": "4 Cu at 2.57, 4 Cu at 2.58, 4 Cu at 2.60", "off_its_site_Å": 0.03, "Bader_charge": 1.53}, "P": {"neighbours_Å": "4 Cu at 2.51, 4 Cu at 2.54, 4 Cu at 2.55", "off_its_site_Å": 0.02, "Bader_charge": -0.57}}}, {"distance_Å": 4.4, "binding_energy_eV": {"r²SCAN": 0.003, "PBEsol": 0.002, "RPBE": 0.011}, "of_which_the_corrections_eV": {"for_images": 0.004, "to_the_densest_mesh": 0.017}, "r²SCAN": {"their_sites'_distance_Å": 4.37, "shared_neighbours": 2, "host's_largest_move_Å": 0.06, "Mg": {"neighbours_Å": "5 Cu at 2.57, 4 Cu at 2.58, 3 Cu at 2.59", "off_its_site_Å": 0.01, "Bader_charge": 1.53}, "P": {"neighbours_Å": "3 Cu at 2.51, 4 Cu at 2.52, 4 Cu at 2.54, 1 Cu at 2.55", "off_its_site_Å": 0.02, "Bader_charge": -0.57}}}], "greatest_binding_energy_of_these_eV": {"r²SCAN": 0.055, "PBEsol": 0.032, "RPBE": 0.064}, "the_methods'_agreement": {"the_closest_form": "attracts in r²SCAN, PBEsol and RPBE", "each_method's_lowest_form": "attracts in r²SCAN, PBEsol and RPBE", "methods_that_prefer_another_form_than_r²SCAN's_by_over_0.02_eV": "none"}, "pairing_constant": {"about": "The number of pairs over the product of the lone guests' numbers, all three counted per host atom, in a dilute solution at equilibrium. It's summed over the listed forms that bind, each by its number of orientations, and has no vibrational or magnetic entropy, so it's good only to an order of magnitude at best. It's less sure where a lone guest rattles on its site, as F does in Cu, whose 24 orientations could as well count as one. The guests may not move fast enough to reach it.", "log10_at_100_°C": {"r²SCAN": 2.0, "PBEsol": 1.8, "RPBE": 2.1}, "log10_at_400_°C": {"r²SCAN": 1.8, "PBEsol": 1.7, "RPBE": 1.8}}, "atoms_near_r²SCAN's_lowest_pair_Å": "Mg 0.00 0.00 0.00; P 1.89 -1.89 0.00; Cu 3.59 -3.59 0.00; Cu 1.79 -3.59 1.80; Cu 1.79 -3.59 -1.80; Cu 3.59 -1.79 1.80; Cu 3.59 -1.79 -1.80; Cu 3.57 0.00 0.00; Cu 0.00 -3.57 0.00; Cu -1.82 1.82 0.00; Cu -1.81 -0.01 1.82; Cu 0.01 1.81 1.82; Cu -1.81 -0.01 -1.82; Cu 0.01 1.81 -1.82; Cu 1.83 0.00 1.83; Cu 1.83 0.00 -1.83; Cu 0.00 -1.83 1.83; Cu 0.00 -1.83 -1.83; Cu 1.83 1.84 0.00; Cu -1.84 -1.83 0.00", "doubts": ["Some of these results are doubtful; see the notes after them."], "notes_on_the_results": {"doubts": ["At 3.58 Å, the correction to the densest mesh is over half the size of r²SCAN's binding energy, and a denser one could change it again. The methods share that correction, so their agreement doesn't test it."]}, "run_times": ["a reference's energy against its size, by r²SCAN in VASP (1 atoms): 138 s on 32 vCPUs (AMD EPYC).", "a reference's energy against its size, by PBEsol in VASP (1 atoms): 50 s on 32 vCPUs (AMD EPYC).", "a reference's energy against its size, by RPBE in VASP (1 atoms): 55 s on 32 vCPUs (AMD EPYC).", "a relaxation by r²SCAN at the quick settings, in VASP, 12 runs (108 to 109 atoms): 539 to 5,994 s each on 32 vCPUs (AMD EPYC, Intel Xeon).", "the strained host, for its stiffness, by r²SCAN in VASP, 6 runs (1 atoms): 391 to 592 s each on 32 vCPUs (AMD EPYC).", "tests of the perfect cell for a distortion and a moment, by r²SCAN in VASP (108 atoms): 4,659 s on 32 vCPUs (AMD EPYC).", "a single point by r²SCAN at the final settings, and on a denser mesh with its density held, in VASP, 8 runs (108 to 109 atoms): 1,331 to 10,582 s each on 32 vCPUs (AMD EPYC, Intel Xeon).", "a search with the learned potential PET-MAD, 5 runs: 28 to 179 s each on 8 vCPUs (AMD EPYC, Intel Xeon).", "a single point by PBEsol at the final settings, in VASP, 6 runs (108 atoms): 366 to 2,736 s each on 32 vCPUs (AMD EPYC, Intel Xeon).", "a single point by RPBE at the final settings, in VASP, 6 runs (108 atoms): 449 to 2,159 s each on 32 vCPUs (AMD EPYC, Intel Xeon)."]}